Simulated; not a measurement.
{"formula": "C10H10N4O8U", "space_group": "P-1", "property": "effective masses", "method": {"name": "r²SCAN+rVV10 without spin–orbit coupling or phonons, as the bare bands' conductivity masses, averaged over each edge's carriers at 300 K", "program": "The DFT code and BoltzTraP2 26.3.1"}, "notes": ["A carrier's mass is the harmonic mean over directions.", "The distance to the next band is the least at one k-point, among the states within 0.1 eV of the edge.", "A density-of-states mass gives the effective density of states at 300 K, and can lie under the conductivity mass where a band isn't parabolic.", "Values are capped at 50 mₑ. A heavier mass is only rough, and the interpolation's noise can make it far too light.", "In reality an actinide's 5f bands are much changed by spin–orbit coupling and by correlation, which are left out, so the figures for any edge that is made of them are only a rough guide.", "Coordinates of k are in the reciprocal axes of the conventional cell.", "The remaining notes are on the crystal's structure and ground state.", "In a crystal of molecules, the gap in r²SCAN+rVV10 was typically 35 to 45% narrower than by G₀W₀ in our tests.", "With spin–orbit coupling a gap in r²SCAN+rVV10 is usually too narrow, so it needn't be nearer the real one than the gap without."], "caution": "Some of these results are doubtful; see the notes after them.", "values": {"electron_mass_mₑ": "over 50", "electron_masses_by_direction_mₑ": {"at 2° from b": "over 50", "at 17° from [101]": "over 50", "at 9° from [10−1]": "over 50"}, "electron_density_of_states_mass_mₑ": 36, "effective_density_of_conduction_states_at_300_K_per_cm3": 5.5e+21, "conduction_bottom_at": "zone-boundary point k = (0, 0.5, 0.5)", "distance_to_the_next_conduction_band_eV": 0.0, "hole_mass_mₑ": 8.2, "hole_masses_by_direction_mₑ": {"at 2° from a": 3.0, "at 20° from b": 38, "at 19° from the normal to the ab plane": "over 50"}, "hole_density_of_states_mass_mₑ": 12, "effective_density_of_valence_states_at_300_K_per_cm3": 1.1e+21, "valence_top_at": "near k = (0.48, −0.27, 0.38)", "distance_to_the_next_valence_band_eV": 0.01}, "structure": {"cell": {"a": 7.812, "b": 7.732, "c": 11.814, "alpha": 84.42, "beta": 75.73, "gamma": 88.34}, "sites": [["U", "2i", 0.1197, 0.1972, 0.2456], ["C", "2i", 0.0154, 0.5627, 0.3672], ["C", "2i", 0.0959, 0.8155, 0.1001], ["C", "2i", 0.1639, 0.6812, 0.031], ["C", "2i", 0.2095, 0.5685, 0.3589], ["C", "2i", 0.2843, 0.6987, 0.4043], ["C", "2i", 0.3739, 0.8652, 0.118], ["C", "2i", 0.4384, 0.7267, 0.0527], ["C", "2i", 0.4451, 0.4247, 0.6586], ["C", "2i", 0.4803, 0.4432, 0.2973], ["C", "2i", 0.4932, 0.9807, 0.158], ["O", "2i", 0.0309, 0.5599, 0.6854], ["O", "2i", 0.0853, 0.3316, 0.5793], ["O", "2i", 0.0846, 0.0943, 0.3898], ["O", "2i", 0.1495, 0.2902, 0.0982], ["O", "2i", 0.1609, 0.905, 0.7479], ["O", "2i", 0.3186, 0.0464, 0.548], ["O", "2i", 0.3455, 0.0486, 0.8668], ["O", "2i", 0.4162, 0.1064, 0.2129], ["N", "2i", 0.202, 0.9082, 0.1433], ["N", "2i", 0.307, 0.4406, 0.3056], ["N", "2i", 0.3333, 0.6353, 0.0078], ["N", "2i", 0.4578, 0.7023, 0.3949], ["H", "2i", 0.0435, 0.1519, 0.8809], ["H", "2i", 0.077, 0.6111, -0.0066], ["H", "2i", 0.2029, 0.8009, 0.4474], ["H", "2i", 0.2269, 0.9606, 0.6665], ["H", "2i", 0.2296, 0.9418, 0.8026], ["H", "2i", 0.2286, 0.1266, 0.5306], ["H", "2i", 0.3043, 0.4231, 0.6654], ["H", "2i", 0.4124, 0.121, 0.5586], ["H", "2i", 0.4229, 0.3083, 0.965], ["H", "2i", 0.4406, 0.661, 0.7444]], "relaxed_in": "r²SCAN+rVV10", "starting_structure": "a measured one from the Crystallography Open Database"}, "ground_state": {"method": "r²SCAN+rVV10", "program": "dft", "energy_above_hull_meV_per_atom": 213, "magnetic_order": "none"}, "notes_on_the_results": {"notes": ["The conduction band comes within 0.02 eV of its bottom at the zone-boundary point k = (0.5, 0.5, 0) too.", "Electrons, whose edge lies at the zone-boundary point k = (0, 0.5, 0.5): 780 mₑ at 2° from b, 4900 at 17° from [101] and 14000 at 9° from [10−1], with a harmonic mean of 1900. Their band comes within 0.02 eV of that edge at the zone-boundary point k = (0.5, 0.5, 0), where the gap counts as direct. Their density-of-states mass, with all bands and valleys, is 36.4 mₑ. Two bands meet at the edge, to within 5 meV.", "The valence band comes within 0.02 eV of its top at the zone-boundary point k = (0.5, 0.5, 0) too.", "Holes, whose edge lies at a point near k = (0.48, −0.27, 0.38): 2.97 mₑ at 2° from a, 37.7 at 20° from b and 340 at 19° from the normal to the ab plane, with a harmonic mean of 8.20. Their band comes within 0.02 eV of that edge at the zone-boundary point k = (0.5, 0.5, 0), where the gap counts as direct. Their density-of-states mass, with all bands and valleys, is 12.1 mₑ. At the edge's own wavevector, the next band lies 0.04 eV lower. Among the states within 0.1 eV of the edge, that vertical distance falls to about 0.01 eV.", "The gap of these bands, 2.33 eV, is well under HSE06's with spin–orbit coupling, 3.89, so their edges may be other states than the real ones, or have other shapes.", "The remaining notes are on the crystal's structure and ground state.", "Its volume ends 6% smaller than in the measured structure from which it began. The calculation leaves out thermal and zero-point expansion.", "The ground state's band edges weren't searched for again with spin–orbit coupling, so its gap with that may be too wide."], "on_the_method": {"known_error": "We have no test on crystals of molecules or on bands as narrow as its electrons' and holes', whose masses depend strongly on the functional, and whose real carriers often hop as small polarons."}}, "run_times": {"this_property": ["r²SCAN+rVV10 single point with band energies, 6 runs (66 atoms, 18 k-points): from 15 s (bands at 1 k-point) to 1.9 min (bands at 320 k-points) on 16 vCPUs (Intel Xeon), summing to 6.4 min.", "BoltzTraP2, band interpolation and Boltzmann transport (66 atoms, 14 bands, 320 irreducible k-points): 5 s on 4 vCPUs (Intel Xeon).", "Together these used 1.7 vCPU-hours."]}}